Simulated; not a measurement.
{"formula": "WMoSe4", "space_group": "P-6m2", "property": "point defect", "of": {"defect": "Nb on W's site"}, "method": {"name": "HSE06 supercell at one k-point, with the atoms held where r²SCAN+rVV10 left them after a search in PBEsol, and corrected for its size", "program": "VASP 6.6.1, with our DFT code for the band gap and the permittivities, and pydefect 0.10.1 for the correction", "known_error": "Only two deep acceptors' levels were checked, which were 0.06 and 0.13 eV deeper than measured."}, "notes": ["Charges from +1 to −1 were calculated, in a supercell of 54 atoms whose images lie 9.9 Å apart. There, at one mean-value k-point, away from Γ, VASP relaxed eight defect structures with PBEsol, and then, with r²SCAN+rVV10, the best at each charge that the defect held. A relaxation stops, often at its first step in the second functional, once it is predicted to gain under 4 meV more in the first or 8 meV in the second, and that gain is counted. One that runs out of steps may have up to 50 meV left. The size correction (after Kumagai and Oba) uses a static permittivity of 6.6 to 15.5 by axis.", "Where Nb has a partly filled d or f shell, its levels are less sure, since its structures and spins are r²SCAN's, and a hybrid too can misplace such a shell.", "Only the nearest neighbours are listed, so longer bonds may be left out."], "caution": "Some of these results are doubtful; see the notes after them.", "structure": {"cell": {"a": 3.305, "c": 13.125}, "sites": [["W", "1a", 0, 0, 0], ["Mo", "1d", "1/3", "2/3", 0.5], ["Se", "2h", "1/3", "2/3", 0.1267], ["Se", "2i", "2/3", "1/3", 0.3737]], "relaxed_in": "r²SCAN+rVV10", "starting_structure": "a calculated one from the Open Quantum Materials Database"}, "values": {"host_band_gap_eV": 1.42, "stable_charges": [0, -1], "transition_levels": [{"charges": "0/-1", "above_valence_band_eV": null, "below_conduction_band_eV": null}]}, "ground_state": {"method": "r²SCAN+rVV10", "program": "our DFT code", "energy_above_hull_meV_per_atom": 3, "magnetic_order": "none"}, "notes_on_the_results": {"notes": ["VASP then ran HSE06 on two of the defect's structures and on the perfect cell, with the atoms held. Those are the states that were stable in r²SCAN or might become so, and the hybrid hasn't tested any other charge. The valence-band top is the perfect cell's highest level, moved by r²SCAN's step from its k-point to the true top, and the gap of 1.4 eV is HSE06's by our DFT code. These values leave out spin–orbit coupling, which narrows the ground state's gap by 0.07 eV.", "A carrier is widely spread in the hybrid. In so small a cell its exchange with itself and the size correction then make its level too deep, so that isn't settled. In our tests such acceptors came out 0.15 to 0.35 eV deeper than measured.", "As the Fermi level rises through the gap, the defect's charge goes from 0 to −1. (0/−1) isn't settled, and came out 0.30 eV above the valence-band top and 1.12 eV below the conduction-band bottom. No positive state was found to be stable in the gap.", "Counting from the valence-band top, the study from r²SCAN+rVV10's energies, in the same gap, has (0/−1) shallow, about 0.09 eV from the valence-band top by a hydrogen-like model.", "At a charge of 0, with one unpaired electron, it has 6 Se at 2.57 Å, where W had 6 Se at 2.53 Å. At a charge of −1, it has 6 Se at 2.57 Å, where W had 6 Se at 2.53 Å.", "At a charge of 0 a carrier has a wide orbital, which in so small a cell gains up to 0.12 eV too much by exchange with itself, so it may be bound that much less.", "The remaining notes are on the crystal's structure and ground state.", "The crystal's relaxation began in space group Amm2 with 6 atoms in the primitive cell, and ended within 0.03 Å of the higher symmetry of space group P-6m2.", "At its size, the gap in r²SCAN+rVV10 is typically 20 to 40% too narrow, by our tests, and can be under half the real one."]}, "run_times": {"this_property": ["Our DFT code, r²SCAN single point, 2 runs (6 atoms): 6 s (96 k-points) and 13 s (363 k-points) on 4 vCPUs (AMD EPYC).", "Our DFT code, r²SCAN single point with band energies, 4 runs (6 atoms): from 12 s (96 k-points, bands at 131 k-points) to 16 s (96 k-points, bands at 56 k-points) on 4 vCPUs (AMD EPYC), summing to 55 s.", "Our DFT code, HSE06 single point with band energies (6 atoms, 128 k-points, bands at 4 k-points): 72 s on 16 vCPUs (AMD EPYC).", "Our DFT code, r²SCAN DFPT Γ-point phonons, permittivity and Born charges with their ground state (6 atoms, 200 k-points, further k-points of its own for the field's response): 44 s on 16 vCPUs (AMD EPYC).", "pydefect, finite-size charge corrections, 8 runs: 2 to 3 s each on 4 vCPUs, summing to 17 s.", "Its runs, timed or not, include those on the perfect crystal, and the semilocal search for the defect's structures."]}}